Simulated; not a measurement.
{"formula": "Dy2ZrS5", "space_group": "Pnma", "property": "effective masses", "method": {"name": "r²SCAN without spin–orbit coupling or phonons, as the bare bands' conductivity masses, averaged over each edge's carriers at 300 K", "program": "Our DFT code and BoltzTraP2 26.3.1", "known_error": "We have no test with 4f electrons in the core, and in our tests against HSE06 with spin–orbit coupling, r²SCAN's mean masses were 8% off for the electrons of 12 semiconductors and 13% off for the holes of nine, which were mostly too light."}, "notes": ["A carrier's mass is the harmonic mean over directions.", "The distance to the next band is the least at one k-point, among the states within 0.1 eV of the edge.", "Real 4f levels, which are left out, can lie within the gap, and then take the place of a band edge.", "The remaining notes are on the crystal's structure and ground state.", "Dy is calculated as trivalent, with its 4f electrons held in the core, so their moment and levels are left out. Its PAW file is pslibrary's, regenerated with an added f projector that was set by agreement with VASP.", "The gap in r²SCAN is typically 20 to 30% too narrow, by our tests."], "structure": {"cell": {"a": 11.579, "b": 7.734, "c": 7.252}, "sites": [["Dy", "8d", 0.1791, 0.0026, 0.0203], ["Zr", "4c", 0.494, 0.25, 0.0777], ["S", "4c", 0.2083, 0.25, 0.3081], ["S", "4c", 0.3182, 0.25, 0.8303], ["S", "4c", 0.4971, 0.25, 0.4496], ["S", "8d", 0.0952, 0.0368, 0.66]], "relaxed_in": "r²SCAN", "starting_structure": "a calculated one from the Materials Project"}, "values": {"electron_mass_mₑ": 0.81, "electron_masses_by_direction_mₑ": {"along b": 0.49, "along c": 1.0, "along a": 1.5}, "electron_density_of_states_mass_mₑ": 0.86, "effective_density_of_conduction_states_at_300_K_per_cm3": 2e+19, "conduction_bottom_at": "Γ", "distance_to_the_next_conduction_band_eV": 0.3, "hole_mass_mₑ": 0.7, "hole_masses_by_direction_mₑ": {"along c": 0.51, "along b": 0.8, "along a": 0.94}, "hole_density_of_states_mass_mₑ": 0.67, "effective_density_of_valence_states_at_300_K_per_cm3": 1.4e+19, "valence_top_at": "Γ", "distance_to_the_next_valence_band_eV": 0.12}, "ground_state": {"method": "r²SCAN", "program": "our DFT code", "energy_above_hull_meV_per_atom": 0, "magnetic_order_without_4f_moments": "none"}, "run_times": {"this_property": ["Our DFT code, r²SCAN single point with band energies, 6 runs (32 atoms, 18 k-points): from 12 s (bands at 24 k-points) to 80 s (bands at 320 k-points) on 16 vCPUs (AMD EPYC), summing to 4.7 min.", "BoltzTraP2, band interpolation and Boltzmann transport (32 atoms, 6 bands, 450 irreducible k-points): 7 s on 4 vCPUs (AMD EPYC).", "Together these used 75 vCPU-minutes."]}}